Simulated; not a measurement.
{"formula": "W4Mo3", "space_group": "C2/m", "property": "orbital make-up of the electronic states", "method": {"name": "r²SCAN, with Löwdin's projections of the states", "program": "our DFT code", "known_error": "In our tests on 61 crystals, our DFT code and VASP agreed within 0.05 eV on a centre and 1 point on a share nine times in ten, but another choice of orbitals often changes a share by 10 to 60% of itself, and typically moves a centre by 0.1 eV, or by 0.3 for an early metal's d and 0.7 for a metal's p."}, "notes": ["Our DFT code projects the states on free atoms' orbitals, made orthogonal by Löwdin's method, and our own script averages over energy, so counts and shares are approximate.", "A shell's centre is the mean energy of the middle 80% of its filled states, over all its element's atoms, and its marks are the means around their 10% and 90% points. Its count includes its share of the bonds, so a formally empty shell has one too.", "Energies are from the Fermi level, and states are counted down to −17 eV. A shell may have gaps between its marks, so its centre is a mean and needn't be a level. Weight in a distant band can pull a mark far out, and the centre too.", "Densities of states are of both spins, and are converged to about 5%, except beside narrow peaks and in dips. Those at the Fermi level are averaged over about 0.1 eV, so beside a steep edge they take in its tail.", "The rest of the states lies in shells that aren't named, such as most elements' outer s, or in no orbital, as between the atoms. Most metals' empty p shells aren't projected on, so their neighbours' counts and shares take in part of that weight.", "These states are calculated without spin–orbit coupling, which would split W 5d."], "values": {"filled_shells": {"W 5d": {"electrons_per_atom": 4.9, "centre_eV": -3.17, "lower_mark_eV": -5.2, "upper_mark_eV": -1.3}, "Mo 4d": {"electrons_per_atom": 5.2, "centre_eV": -3.09, "lower_mark_eV": -5.2, "upper_mark_eV": -1.2}}, "states_at_the_fermi_level_per_eV_per_atom": 0.47, "mean_states_per_eV_per_atom_in_ranges_from_the_fermi_level": {"−1.5 to 0 eV": 0.49, "−0.3 to 0 eV": 0.43, "0 to 0.3 eV": 0.51, "0 to 1.5 eV": 0.77}, "shares_at_the_fermi_level_percent": {"W 5d": 45, "Mo 4d": 41, "the rest": 14}, "states_at_the_fermi_level_per_eV_per_atom_of_its_element": {"W 5d": 0.37, "Mo 4d": 0.45}}, "structure": {"cell": {"a": 9.483, "b": 4.469, "c": 5.244, "beta": 95.81}, "sites": [["W", "4i", 0.1431, 0, 0.5717], ["W", "4i", 0.4293, 0, 0.7147], ["Mo", "2a", 0, 0, 0], ["Mo", "4i", 0.2853, 0, 0.1432]], "relaxed_in": "r²SCAN", "starting_structure": "a calculated one from the Alexandria database"}, "ground_state": {"method": "r²SCAN", "program": "our DFT code", "energy_above_hull_meV_per_atom": 5, "magnetic_order": "none"}, "notes_on_the_results": {"notes": ["Within 1.5 eV of the Fermi level the density of states, per eV and atom and averaged over about 0.1 eV, is highest (1.08) at the upper end of that range. Within 1.5 eV of the Fermi level it is lowest (0.40) at −0.40 eV."]}, "run_times": {"this_property": ["Our DFT code, r²SCAN single point with density of states (7 atoms, 567 k-points, 3,328-point k-mesh for the density of states): 31 s on 16 vCPUs (AMD EPYC)."]}}